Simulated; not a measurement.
{"title": "The binding of Zn–F pairs in Cu", "host": {"structure": "face-centred cubic", "space_group": "Fm-3m (225)", "sites_in_the_supercell": 108, "its_shortest_side_Å": 10.7}, "method": "Plane-wave PAW DFT in VASP 6.6.1, at 0 K and with no zero-point energy, in one periodic supercell of the ideal crystal. The learned potential PET-MAD proposed starts, and r²SCAN relaxed them. PBEsol and RPBE are single points on those structures, scaled to each one's own volume, and might themselves prefer others. All three share r²SCAN's corrections for a denser k-mesh and for elastic images. Relaxations were at a fixed lattice, at 420 eV on a 2×2×2 shifted mesh. The pairs' began shaken, and any symmetry that they nearly ended with was then made exact. The guests' values are from final single points at 500 eV, on a 4×4×4 shifted mesh, with Gaussian smearing of 0.2 eV extrapolated to none. The denser mesh is 6×6×6 shifted, with r²SCAN's density held, so VASP warns of its stress and forces, which aren't used. The potential relaxed 27 placings of the pair, and r²SCAN 4 of those: the nearest few, and the potential's lowest. So a lower form, or a bound one further apart, can have been missed. Sites are compared without the correction for images, with a replaced atom going to the bulk. No run with a guest had spin.", "definitions": "A binding energy is the total energy of the two lone guests' cells, less that of the pair's cell and the perfect one, so it's positive where they attract. It's corrected for each cell's elastic energy with its periodic images, by point dipoles in an anisotropic continuum, from r²SCAN's stresses and stiffness in all three methods. Each guest is on the site that r²SCAN found lowest for it alone, of those listed as tried, and may shift in a pair. Only the lowest place of each sort is given, and another, such as a second kind of void, can lie within 0.03 eV. The host lacks only the atoms that the guests replace. No further vacancy, antisite or third guest takes part, and nothing precipitates, though any of those may lie far lower. Spins are collinear, with no spin–orbit coupling. A relaxation volume is that by which the free crystal would swell, and a moment is that in the atom's own sphere. A guest's neighbours are the host's atoms up to 0.35 Å beyond its nearest. A lone guest's offset of under 0.1 Å from its site may only be left from a shaken start.", "lab_check": "Pairs of two substitutional guests narrowly missed one of our marks against measurements. For five first-neighbour pairs of In in Cu and Ag, measured by perturbed angular correlation (tabulated by Baumvol et al., Phys. Rev. B 22, 5115), r²SCAN's mean error is 0.032 eV, or 29% of their mean binding, where the mark was 30%. But its mean error in their differences is 78% of the mean difference, where the mark was 70%. The sign is right in those five, and in five of six others of In in Ag (measured by Sternik and Królas). The sixth, In–Mn, attracts in the lab, while r²SCAN finds next to no binding. No other host, and no non-metal guest, was checked.", "known_errors": "The cell's size is probably the largest error. Going from 108 to 256 atoms moved r²SCAN's binding energy of the closest pair by 0.004 eV (2%) for Al–Al in Cu and 0.005 (10%) for Cu–Cu in Al, but by 0.08 (48%) for Ti–O in Al, whose greatest fell by 0.06 (60%). So one of under about 0.1 eV may be the cell's, even where the methods agree. Relaxing at the coarser settings can leave 0.02 eV, which is 20% of a weak binding of 0.1 eV. In five cases, denser meshes moved r²SCAN's by up to 0.024 eV (at most 14% of a case's largest), and the other two methods', with the shared correction, by up to 0.04 (at most 42%). In two, a higher cutoff with harder datasets moved them by up to 0.008 eV (5%). Those tests moved a lone guest's relaxation volume by up to 1.3 Å³ (20%). A harder search with the same potential, from another seed, found no lower pair in 6 of 6 cases. All these tests were in Al or Cu, but for one of the self-consistent mesh in Mo. Halving the smearing moves a binding energy by 0.005 eV on average (5% of a weak one), and by up to 0.025. No second code has repeated these values.", "host's_volume_per_atom_Å³": {"r²SCAN": 11.39, "PBEsol": 11.31, "RPBE": 12.41}, "lone_guests_in_r²SCAN": {"Zn": {"site": "in place of Cu", "neighbours_Å": "12 Cu at 2.54", "off_its_site_Å": 0.0, "Bader_charge": 0.28, "relaxation_volume_Å³": 2.0, "principal_elastic_dipoles_eV": [2.1, 2.1, 2.1]}, "F": {"site": "in place of Cu", "other_sites_tried_eV_above_it": {"between the sites": 0.93}, "neighbours_Å": "1 Cu at 2.26, 2 Cu at 2.35, 1 Cu at 2.45, 2 Cu at 2.49", "off_its_site_Å": 0.36, "Bader_charge": -0.75, "relaxation_volume_Å³": 0.9, "principal_elastic_dipoles_eV": [0.8, 0.9, 1.0]}}, "pairs": [{"distance_Å": 2.35, "binding_energy_eV": {"r²SCAN": 0.093, "PBEsol": 0.099, "RPBE": 0.104}, "of_which_the_corrections_eV": {"for_images": 0.001, "to_the_densest_mesh": 0.007}, "r²SCAN": {"their_sites'_distance_Å": 2.53, "shared_neighbours": 3, "change_in_relaxation_volume_Å³": 0.0, "host's_largest_move_Å": 0.09, "Zn": {"neighbours_Å": "4 Cu at 2.53, 1 Cu at 2.54, 1 Cu at 2.55, 1 Cu at 2.56, 1 Cu at 2.57, 1 Cu at 2.58, 1 Cu at 2.59, 1 Cu at 2.60", "off_its_site_Å": 0.01, "Bader_charge": 0.38}, "F": {"neighbours_Å": "1 Cu at 2.26, 1 Cu at 2.29, 1 Cu at 2.45, 1 Cu at 2.46, 1 Cu at 2.57", "off_its_site_Å": 0.4, "Bader_charge": -0.76}}}, {"distance_Å": 2.64, "binding_energy_eV": {"r²SCAN": 0.086, "PBEsol": 0.09, "RPBE": 0.091}, "of_which_the_corrections_eV": {"for_images": 0.001, "to_the_densest_mesh": 0.007}, "r²SCAN": {"their_sites'_distance_Å": 2.53, "shared_neighbours": 2, "change_in_relaxation_volume_Å³": 0.0, "host's_largest_move_Å": 0.07, "Zn": {"neighbours_Å": "3 Cu at 2.53, 3 Cu at 2.54, 1 Cu at 2.55, 2 Cu at 2.56, 2 Cu at 2.57", "off_its_site_Å": 0.01, "Bader_charge": 0.32}, "F": {"neighbours_Å": "1 Cu at 2.22, 1 Cu at 2.31, 1 Cu at 2.34, 1 Cu at 2.44, 1 Cu at 2.48, 1 Cu at 2.52", "off_its_site_Å": 0.42, "Bader_charge": -0.76}}}, {"distance_Å": 3.94, "binding_energy_eV": {"r²SCAN": 0.009, "PBEsol": 0.006, "RPBE": 0.015}, "of_which_the_corrections_eV": {"for_images": 0.001, "to_the_densest_mesh": 0.004}, "r²SCAN": {"their_sites'_distance_Å": 3.57, "shared_neighbours": 0, "host's_largest_move_Å": 0.06, "Zn": {"neighbours_Å": "4 Cu at 2.53, 4 Cu at 2.54, 4 Cu at 2.55", "off_its_site_Å": 0.01, "Bader_charge": 0.26}, "F": {"neighbours_Å": "1 Cu at 2.23, 1 Cu at 2.30, 1 Cu at 2.35, 1 Cu at 2.42, 1 Cu at 2.48, 1 Cu at 2.53", "off_its_site_Å": 0.41, "Bader_charge": -0.75}}}, {"distance_Å": 4.33, "binding_energy_eV": {"r²SCAN": -0.004, "PBEsol": -0.006, "RPBE": 0.001}, "of_which_the_corrections_eV": {"for_images": 0.001, "to_the_densest_mesh": 0.002}, "r²SCAN": {"their_sites'_distance_Å": 4.37, "shared_neighbours": 1, "host's_largest_move_Å": 0.07, "Zn": {"neighbours_Å": "1 Cu at 2.52, 7 Cu at 2.54, 4 Cu at 2.55", "off_its_site_Å": 0.01, "Bader_charge": 0.28}, "F": {"neighbours_Å": "1 Cu at 2.23, 1 Cu at 2.30, 1 Cu at 2.33, 1 Cu at 2.40, 1 Cu at 2.49, 1 Cu at 2.52", "off_its_site_Å": 0.42, "Bader_charge": -0.75}}}], "greatest_binding_energy_of_these_eV": {"r²SCAN": 0.093, "PBEsol": 0.099, "RPBE": 0.104}, "the_methods'_agreement": {"the_closest_form": "attracts in r²SCAN, PBEsol and RPBE", "each_method's_lowest_form": "attracts in r²SCAN, PBEsol and RPBE", "methods_that_prefer_another_form_than_r²SCAN's_by_over_0.02_eV": "none"}, "pairing_constant": {"about": "The number of pairs over the product of the lone guests' numbers, all three counted per host atom, in a dilute solution at equilibrium. It's summed over the listed forms that bind, each by its number of orientations, and has no vibrational or magnetic entropy, so it's good only to an order of magnitude at best. It's less sure where a lone guest rattles on its site, as F does in Cu, whose 24 orientations could as well count as one. The guests may not move fast enough to reach it.", "log10_at_100_°C": {"r²SCAN": 1.7, "PBEsol": 1.8, "RPBE": 1.9}, "log10_at_400_°C": {"r²SCAN": 1.2, "PBEsol": 1.2, "RPBE": 1.3}}, "atoms_near_r²SCAN's_lowest_pair_Å": "Zn 0.00 0.00 0.00; F 1.42 -1.86 -0.13; Cu -0.04 -1.81 -1.86; Cu -0.03 -3.62 0.01; Cu -0.02 -1.81 1.85; Cu 1.80 -3.61 -1.82; Cu -1.79 -0.02 1.79; Cu 0.01 1.78 1.79; Cu 1.80 1.78 0.00; Cu 0.01 1.78 -1.80; Cu -1.79 -0.01 -1.79; Cu -1.80 1.80 0.00; Cu -1.81 -1.81 0.00; Cu 1.81 0.01 1.83; Cu 1.81 0.03 -1.84; Cu 1.80 -3.60 1.81; Cu 3.60 -1.79 -1.81; Cu 3.59 -3.59 0.00; Cu 3.58 0.00 0.00; Cu 3.58 -1.79 1.79", "run_times": ["a reference's energy against its size, by r²SCAN in VASP (1 atoms): 138 s on 32 vCPUs (AMD EPYC).", "a reference's energy against its size, by PBEsol in VASP (1 atoms): 50 s on 32 vCPUs (AMD EPYC).", "a reference's energy against its size, by RPBE in VASP (1 atoms): 55 s on 32 vCPUs (AMD EPYC).", "a relaxation by r²SCAN at the quick settings, in VASP, 10 runs (108 to 109 atoms): 539 to 2,570 s each on 32 vCPUs (AMD EPYC, Intel Xeon).", "the strained host, for its stiffness, by r²SCAN in VASP, 6 runs (1 atoms): 391 to 592 s each on 32 vCPUs (AMD EPYC).", "tests of the perfect cell for a distortion and a moment, by r²SCAN in VASP (108 atoms): 4,659 s on 32 vCPUs (AMD EPYC).", "a single point by r²SCAN at the final settings, and on a denser mesh with its density held, in VASP, 10 runs (108 to 109 atoms): 1,331 to 22,315 s each on 32 vCPUs (AMD EPYC, Intel Xeon).", "a search with the learned potential PET-MAD, 6 runs: 43 to 132 s each on 8 vCPUs (AMD EPYC, Intel Xeon).", "a single point by PBEsol at the final settings, in VASP, 7 runs (108 atoms): 366 to 3,787 s each on 32 vCPUs (AMD EPYC, Intel Xeon).", "a single point by RPBE at the final settings, in VASP, 7 runs (108 atoms): 449 to 5,337 s each on 32 vCPUs (AMD EPYC, Intel Xeon)."]}